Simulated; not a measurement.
{"formula": "ScFePd6", "space_group": "Fm-3m", "property": "plasma frequency and Fermi velocity", "method": {"name": "r²SCAN", "program": "The DFT code and BoltzTraP2 26.3.1", "known_error": "In our tests on 28 metals, its plasma frequencies missed the measured ones by 13% in the median and were mostly too high, most of all in the magnets Fe and FeSn, at 1.7 and 2.6 times the measured."}, "notes": ["BoltzTraP2 interpolated the bands from 413 irreducible k-points. The sums over the Fermi surface are at 300 K, without spin–orbit coupling. The plasma frequency is Drude's, unscreened. All electrons are taken to have one mean free path λ, which isn't calculated. Correlations that make electrons heavier are left out.", "These are the figures of the magnetic order that is given, and can change much with that order.", "The remaining notes are on the crystal's structure and ground state.", "r²SCAN puts the magnetic metals Cr, Fe and Co too low in energy beside many of their compounds, so one that has been made can seem unstable, most of all where that element is among its competing phases.", "r²SCAN can give a metal moments that are too large, or that the real one lacks, and can choose the wrong order."], "structure": {"cell": {"a": 7.837}, "sites": [["Sc", "4a", 0, 0, 0], ["Fe", "4b", 0.5, 0.5, 0.5], ["Pd", "24d", 0, 0.25, 0.25]], "relaxed_in": "r²SCAN", "starting_structure": "a calculated one, made by putting other elements into a structure from the Materials Project or the Crystallography Open Database and relaxing it with the learned potential PET-OMat"}, "values": {"plasma_frequency_eV": 4.51, "rms_fermi_velocity_1e5_m_per_s": 5.04, "resistivity_times_mean_free_path_1e-16_ohm_m2": 14.5, "spin_polarisation_of_current_percent": 35}, "ground_state": {"method": "r²SCAN", "program": "dft", "energy_above_hull_meV_per_atom": 24, "magnetic_order": "ferromagnetic"}, "notes_on_the_results": {"notes": ["The mean plasma frequency is 3.70 eV for the majority spin and 2.57 eV for the minority spin, which add in squares. In these sums the two spins have 0.17 and 0.29 states per eV and atom, with root-mean-square velocities of 6.85 and 3.61 × 10⁵ m/s. With one relaxation time, the current's spin polarisation is 35%, in favour of the majority spin."]}, "run_times": {"this_property": ["r²SCAN single point with band energies (8 atoms, 1,024 k-points, bands at 35 k-points, spin-polarised): 25 s on 4 vCPUs (AMD EPYC).", "r²SCAN single point with band energies, 6 runs (8 atoms, 1,024 k-points, spin-polarised): from 12 s (bands at 72 k-points) to 83 s (bands at 320 k-points) on 16 vCPUs (AMD EPYC), summing to 3.1 min.", "BoltzTraP2, band interpolation and Boltzmann transport, 4 runs (8 atoms, 21 bands): from 17 s (35 irreducible k-points) to 23 s (165 irreducible k-points) on 4 vCPUs (AMD EPYC), summing to 82 s.", "Together these used 56 vCPU-minutes."]}}